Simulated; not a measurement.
{"formula": "Y3Ru2Ga4", "space_group": "C2/m", "property": "Bader charges", "method": {"name": "r²SCAN, with Bader's analysis of the density", "program": "our DFT code", "known_error": "In our tests on over 100 crystals, our DFT code's and VASP's mean charges of an element differed by 0.01 e in the median, and by about 0.3 e at most, in perchlorates, where our DFT code's match a calculation with all the electrons."}, "notes": ["Sites are numbered by element in the order of the structure's list, and are given only where an element's atoms differ by 0.05 e or more.", "A Bader charge is not an oxidation state: in a salt it's usually smaller, and in an alloy it also counts how the atoms share the space.", "Our own script averages the atoms' charges, and gives any maximum of the density on a bond between two like atoms of a non-metal or metalloid to those atoms.", "Electrons between the atoms, as in an electride, count as an atom's unless the density has a maximum there."], "values": {"mean_charges_e": {"Y": 1.64, "Ru": -1.46, "Ga": -0.5}, "charges_of_unlike_sites_e": {"Ga1": -0.62, "Ga2": -0.37}, "mean_basin_volumes_Å3": {"Y": 16.4, "Ru": 25.6, "Ga": 19.7}}, "structure": {"cell": {"a": 10.37, "b": 4.308, "c": 8.303, "beta": 105.07}, "sites": [["Y", "2a", 0, 0, 0], ["Y", "4i", 0.3817, 0, 0.6224], ["Ru", "4i", 0.2903, 0, 0.2399], ["Ga", "4i", 0.097, 0, 0.65], ["Ga", "4i", 0.296, 0, 0.9389]], "relaxed_in": "r²SCAN", "starting_structure": "a calculated one from the Alexandria database"}, "ground_state": {"method": "r²SCAN", "program": "our DFT code", "energy_above_hull_meV_per_atom": 55, "magnetic_order": "none"}, "notes_on_the_results": {"notes": ["The remaining notes are on the crystal's structure and ground state.", "Another structure of this formula, one from Alexandria in space group C2/m too but with its atoms arranged differently, lies 33 meV per atom below the crystal."]}, "run_times": {"this_property": ["Our DFT code, r²SCAN single point with Bader charges (9 atoms, 480 k-points): 23 s on 16 vCPUs (Intel Xeon)."]}}